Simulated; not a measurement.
{"formula": "Sr2FeOsO6", "space_group": "Fm-3m", "property": "dielectric response", "method": {"name": "r²SCAN+U (U = 2.5 eV on Fe) finite displacements for the vibrations and the Born charges, by forces and Berry phases, and HSE06 perturbation theory for the electronic permittivity, at 0 K, in its magnetic order and averaged over that order's domains", "program": "dft", "known_error": "In our tests of this method on magnetic insulators in which HSE06 gave a value, most of them with a U, the electronic permittivity was typically 5% from the measured one (12 crystals, whose mean errors reached 10%), and the static one typically 7% (15, many measured at room temperature, whose mean errors reached 21%), but no tested crystal had a moment on a 4d or 5d metal."}, "notes": ["Perturbation theory here doesn't take r²SCAN with spin, so the electronic permittivity is HSE06's, on the same structure.", "The indices and the reflectance, at normal incidence, hold well below the gap and above the vibrations, and the polarisability is by Clausius and Mossotti's relation.", "Tensors have x along a and y in the plane of a and b, and a Born tensor is that of the atom at its site's listed position, with a row for each direction of the field.", "The listed frequencies are harmonic, at Γ and transverse, with each degenerate set given once, and a negative one is imaginary. Stability away from Γ wasn't calculated.", "The values leave out spin–orbit coupling.", "The remaining notes are on the crystal's structure and ground state.", "A real form can lie above another if it is made at high pressure or temperature. DFT can also misrank two forms, as r²SCAN puts rutile above anatase, and hcp Co above bcc.", "The magnetic orders were compared without spin–orbit coupling, which is strong on Os, and can change which is lowest.", "r²SCAN+U can choose the wrong magnetic order, or give one to a crystal that really has none."], "caution": "Some of these results are doubtful; see the notes after them.", "values": {"static_permittivity": null, "electronic_permittivity": 5.88, "ionic_permittivity": null, "refractive_index": 2.43, "principal_refractive_indices": [2.425, 2.425, 2.425], "birefringence": 0.0, "reflectance_below_the_gap": 0.173, "electronic_polarisability_Å3_per_formula_unit": 18.1, "static_permittivity_tensor": null, "electronic_permittivity_tensor": [[5.88, 0, 0], [0, 5.88, 0], [0, 0, 5.88]], "born_charges_e": [{"site": "Sr", "mean": 2.56}, {"site": "Fe", "mean": 6.17}, {"site": "Os", "mean": 5.85}, {"site": "O", "mean": -2.86, "tensor": [[-5.03, 0, 0], [0, -1.77, 0], [0, 0, -1.77]]}], "infrared_active_frequencies_cm-1": [118, 236, 305, 612], "permittivity_that_each_adds": null, "other_optical_frequencies_cm-1": [-116, 125, 244, 383, 628, 814], "highest_polar_longitudinal_frequency_cm-1": 780}, "structure": {"cell": {"a": 7.88}, "sites": [["Sr", "8c", 0.25, 0.25, 0.25], ["Fe", "4a", 0, 0, 0], ["Os", "4b", 0.5, 0.5, 0.5], ["O", "24e", 0.2531, 0, 0]], "relaxed_in": "r²SCAN+U (U = 2.5 eV on Fe)", "starting_structure": "a calculated one from the Materials Project"}, "ground_state": {"method": "r²SCAN+U", "program": "dft", "energy_above_hull_meV_per_atom": 8, "magnetic_order": "antiferromagnetic"}, "notes_on_the_results": {"notes": ["The static permittivity is too unsure to count as a result. A vibration at Γ is imaginary, at 116i cm⁻¹, so in r²SCAN+U the crystal would distort, unless zero-point motion or heat holds it. The ions' response holds only at a minimum. Moving the atoms along the vibration at 116i cm⁻¹ would lower the space group to I4/m, R-3 or C2/m, or further, depending on how its components are combined. As calculated, the static permittivity would be 36.7.", "The lowest optical vibration's kinetic energy is 100% O, and the highest one's 100% O.", "Where the gap without exact exchange is narrow or closed, as it is here, HSE06's electronic permittivity can be far off.", "Whether it has a gap depends on its magnetic state, since it is a metal in at least one other that was tried.", "The structure's symmetry forbids piezoelectricity.", "For comparison, the crystal was relaxed again and calculated wholly in PBEsol, with a U of 3.5 eV on Fe and 2.5 eV on Os. Its volume there is 1.0% smaller. Its gap on the k-mesh is then 0.56 eV. That gives a mean electronic permittivity of 9.04 and no firm static one, with the lowest vibration at 132i cm⁻¹. That relaxation, and any run in PBEsol with phonons or Berry phases, count in this record's times, but not in its values.", "The remaining notes are on the crystal's structure and ground state.", "The crystal lies 8 meV per atom above another structure of this formula, one from our own calculations in space group I4/m.", "In its magnetic order, a distortion strains the crystal by up to 0.8%, which is averaged out in the structure that is given.", "The crystal has moments on Os, which has no U, and in our tests on such compounds the gap in r²SCAN+U was typically a third of HSE06's."]}, "run_times": {"this_property": ["r²SCAN+U finite-difference Γ-point phonons with their ground state (20 atoms, 96 k-points, spin-polarised): 1.8 min on 16 vCPUs (AMD EPYC).", "r²SCAN+U single point with Berry-phase polarisation, 13 runs (20 atoms, 245 k-points, spin-polarised): 9 to 65 s each on 16 vCPUs (AMD EPYC), summing to 5.9 min.", "HSE06 single point (20 atoms, 36 k-points, spin-polarised): 28 s on 16 vCPUs (AMD EPYC).", "HSE06 DFPT permittivity and Born charges with their ground state (20 atoms, 36 k-points, further k-points of its own for the field's response, spin-polarised): 3.8 min on 32 vCPUs (AMD EPYC).", "PBEsol+U single point, 3 runs (20 atoms, spin-polarised): from 11 s (36 k-points) to 29 s (256 k-points) on 4 vCPUs (AMD EPYC), summing to 59 s.", "PBEsol+U relaxation (20 atoms, 72 k-points, spin-polarised, 5 steps): 10 s on 16 vCPUs (AMD EPYC).", "PBEsol+U single point with band energies, 2 runs (20 atoms, 150 k-points, spin-polarised): 11 s (bands at 23 k-points) and 21 s (bands at 80 k-points) on 16 vCPUs (AMD EPYC).", "PBEsol+U DFPT Γ-point phonons, permittivity and Born charges with their ground state (20 atoms, 96 k-points, further k-points of its own for the field's response, spin-polarised): 2.3 min on 16 vCPUs (AMD EPYC).", "Together these used 5.0 vCPU-hours."]}}